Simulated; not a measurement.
{"material": "A free film of monoclinic (P2₁/c) Hf0.5Zr0.5O2 with (-111) faces, 2 layers of cations thick, at its crystal's own lattice, bare", "series": ["A free film of monoclinic (P2₁/c) Hf0.5Zr0.5O2 with (-111) faces, at its crystal's own lattice, bare. What changes is the thickness.", "A free film of a compound in the phase monoclinic (P2₁/c) with (-111) faces, 2 layers of cations thick, at its crystal's own lattice, bare. What changes is the compound.", "A free film of monoclinic (P2₁/c) Hf0.5Zr0.5O2 with (-111) faces, 2 layers of cations thick, bare. What changes is the strain.", "A free film of monoclinic (P2₁/c) Hf0.5Zr0.5O2 with (-111) faces, 2 layers of cations thick, at its crystal's own lattice, with both faces ended alike. What changes is the ending.", "A free film of Hf0.5Zr0.5O2 with faces that come from the fluorite cube's {111}, 2 layers of cations thick, at its crystal's own lattice, bare. What changes is the phase and its face."], "method": "Plane-wave PAW DFT in VASP 6.6.1, with static nuclei and a 600 eV cutoff, on a neutral periodic film of Zr4Hf4O16 with 14 Å of vacuum and a dipole correction. It was cut from the crystal's r²SCAN+rVV10 structure (indexed on a cell of 5.107, 5.209 and 5.268 Å at 90.0°, 99.2° and 90.0°), with a face of 6.726 × 7.295 Å at 63.6°. Hf and Zr fill alternate planes, which cross the film. Energies are on a 1×2 k-mesh that is shifted off Γ. Levels are on a 2×2 one with Γ, which can miss a band's edge, and so are HSE06's energies, as differences from r²SCAN+rVV10's. One-shot HSE06 is HSE06's energy and levels on r²SCAN+rVV10's orbitals, without self-consistency. There is no vibrational energy, substrate or electrode. The learned potential PET-MAD, with an electrostatic term of ours, relaxed 512 arrangements of a face on 1 cut between the layers of cations, with the inside held, and then 10 whole films. It also relaxed 1 start made from the forms that like films take at another thickness or strain, in a smaller cell or in a like compound, or from its own with Hf and Zr exchanged. With steps from PET-MAD, r²SCAN+rVV10 relaxed 1 structure. No larger cell was searched, and no other phase unless this film or a like one fell into it. Every atom was free, with no symmetry. The other functionals' values are single points on that structure and on its crystal's. By our own marks, a film keeps its phase if at most a twentieth of its middle layers' bonds break, as few are new, and as vectors they lie within 0.42 Å of the crystal's on average. A bond that moves by over 1.2 Å counts as broken.", "known_errors": ["r²SCAN+rVV10's bare surface energies, as means over Wulff shapes, against 17 measured on oxides, nearly all by calorimetry on powders: 28% off on average (our mark is 25%), and 7 are too large in size; the changes between them are 79% off (mark 50%), and 37 of 49 go the right way. This missed our marks. The measurements disagree too: monoclinic ZrO2 has 3.45 J/m² by its heat of solution (Radha et al., 2009), and 1.93 by that of adsorbing water (Drazin and Castro, 2015).", "r²SCAN+rVV10's shifts of the outer atoms, against 18 from diffraction on TiO2, Al2O3, MgO and ZnO: 64% off on average (our mark is 40%), and 12 are too large in size; 16 of 18 have the right sign. This missed our marks.", "The crystals' ionisation energies in HSE06, one-shot or self-consistent, against 9 from photoemission on oxides and GaN: 7% off on average (our mark is 10%), and 3 are too large in size; the changes between them are 71% off (mark 50%), and 24 of 27 go the right way. This missed our marks.", "A search with twice the effort, from another seed, found a lower form, by over 0.02 J/m², in 0 of 40 bare films that keep their phase. The largest gain was 0.00 J/m², or 0% of their mean surface energy.", "The records give the forms so found, but a film with no such start may have missed as much.", "In PBEsol, Quantum ESPRESSO's energies for each area differ from VASP's by 1.1% on average, in 82 of our bare films.", "On average over the 306 of our bare Hf0.5Zr0.5O2 films that had both, one-shot HSE06 differs from self-consistent HSE06 by 0.2% in the energy for each area, +0.05 eV (+0.6%) in the ionisation energy and +0.13 eV (+2.4%) in the gap."], "thickness_at_the_crystal's_density_nm": 0.63, "r²SCAN+rVV10_phase": "Of the 34 bonds that its middle has as cut, it has broken 0, and it has made 0 new. As vectors they lie 0.20 Å from the crystal's. The coordination there is 5.8. So it keeps its phase.", "energies": {"about": "The film's energy over that of its crystal, for the area of its two faces, so it's their mean.", "surface_energy_J_per_m2": {"r²SCAN+rVV10": 1.384, "r²SCAN": 1.166, "PBEsol": 1.099, "LDA": 1.312, "one-shot HSE06": 1.054, "HSE06": 1.052, "spread_as_percent_of_the_main_value": 24}, "the_compound's_usual_phase": "monoclinic (P2₁/c)", "the_film's_energy_over_that_phase's_crystal_meV_per_cation": {"r²SCAN+rVV10": 949.7, "r²SCAN": 799.8, "PBEsol": 753.8, "LDA": 900.4, "one-shot HSE06": 723.1, "HSE06": 721.5}}, "r²SCAN+rVV10_stress": {"about": "The film's stress beyond its crystal's, as the mean of its two faces. It's positive where a face would shrink, and x is along the cell's first axis.", "surface_stress_N_per_m": {"xx": 3.7, "yy": 2.45, "xy": -0.02}}, "levels_eV": {"the_top's_vacuum_over_the_bottom's": {"r²SCAN+rVV10": 0.05, "r²SCAN": 0.05, "PBEsol": 0.05, "LDA": 0.06, "HSE06": 0.06}, "about_the_edges": "Against the vacuum beside each face. The film's own edges are its last filled and first empty levels, wherever in the film they lie. The crystal's edges are those of the bulk, placed by the mean potential at the middle layers' cations, so they leave out surface states and confinement.", "the_film's_own_edges": {"r²SCAN+rVV10": {"top": {"ionisation_energy": 6.8, "electron_affinity": 2.56}, "bottom": {"ionisation_energy": 6.75, "electron_affinity": 2.5}, "gap": 4.25}, "one-shot HSE06": {"top": {"ionisation_energy": 7.55, "electron_affinity": 2.09}, "bottom": {"ionisation_energy": 7.5, "electron_affinity": 2.04}, "gap": 5.46}, "HSE06": {"top": {"ionisation_energy": 7.51, "electron_affinity": 2.15}, "bottom": {"ionisation_energy": 7.45, "electron_affinity": 2.09}, "gap": 5.35}}, "the_crystal's_edges": {"r²SCAN+rVV10": {"top": {"ionisation_energy": 7.05, "electron_affinity": 2.78}, "bottom": {"ionisation_energy": 6.99, "electron_affinity": 2.72}, "gap": 4.27}, "one-shot HSE06": {"top": {"ionisation_energy": 7.78, "electron_affinity": 2.34}, "bottom": {"ionisation_energy": 7.73, "electron_affinity": 2.28}, "gap": 5.44}, "HSE06": {"top": {"ionisation_energy": 7.75, "electron_affinity": 2.4}, "bottom": {"ionisation_energy": 7.69, "electron_affinity": 2.34}, "gap": 5.35}}}, "r²SCAN+rVV10_structure": {"about": "Coordinations are Hoppe's effective ones, with their weighted bond lengths. An anion's charge is Bader's, with its hydrogens'. A face's anions are those down to 1.2 Å under its outer layer of cations.", "space_group_within_0.05_A": "P1", "its_cut_leaves_two_like_faces": true, "the_crystal": {"coordination": 6.7, "bond_A": 2.134, "bader_charge_e": 2.67, "anions": ["4 O on 3 cations at 2.09 Å, -1.31 e", "4 O on 4 cations at 2.20 Å, -1.36 e"]}, "layers_of_cations_from_the_top": {"coordination": [5.8, 5.8], "bond_A": [2.114, 2.115], "bader_charge_e": [2.63, 2.64]}, "spacings_between_them_A": [3.173], "their_changes_from_the_crystal's_percent": [0.8], "each_face's_anions_and_any_foreign_ones_inside": {"top": ["1 O on 2 cations at 1.97 Å, -1.21 e", "4 O on 3 cations at 2.15 Å, -1.34 e", "2 O on 4 cations at 2.20 Å, -1.35 e"], "bottom": ["1 O on 2 cations at 1.97 Å, -1.21 e", "4 O on 3 cations at 2.15 Å, -1.34 e", "2 O on 4 cations at 2.20 Å, -1.35 e"]}, "cell_A": [[6.726, 0.0, 0.0], [3.239, 6.537, 0.0], [0.0, 0.0, 19.6]], "fractional_positions": {"O": "0.6862 0.3231 0.6428; 0.0750 0.4480 0.6219; 0.5957 0.9689 0.6159; 0.3087 0.6230 0.5928; 0.0422 0.9915 0.5873; 0.7147 0.6392 0.5442; 0.2665 0.1631 0.5329; 0.6273 0.2692 0.5151; 0.0061 0.7116 0.4843; 0.3694 0.8222 0.4660; 0.9165 0.3485 0.4559; 0.5993 0.9899 0.4140; 0.3330 0.3567 0.4035; 0.0277 0.0216 0.3839; 0.5649 0.5351 0.3785; 0.9469 0.6561 0.3572", "Hf": "0.4353 0.3017 0.5974; 0.3919 0.8531 0.5687; 0.7336 0.6744 0.4303; 0.6868 0.2346 0.4152", "Zr": "0.9503 0.7497 0.5849; 0.8975 0.3104 0.5715; 0.2414 0.1337 0.4295; 0.1959 0.6808 0.4000"}}, "run_times": ["a crystal's r²SCAN+rVV10 relaxation in VASP, with steps from PET-MAD, 5 runs (12 to 24 atoms): 246 to 776 s each on 16 vCPUs (AMD EPYC, Intel Xeon).", "a search of the faces with the learned potential PET-MAD, 2 runs (24 atoms): 104 to 237 s each on 16 vCPUs (Intel Xeon).", "a film's r²SCAN+rVV10 relaxation in VASP, with steps from PET-MAD (24 atoms): 350 s on 8 vCPUs (Intel Xeon).", "relaxations with the learned potential PET-MAD (24 atoms): 31 s on 8 vCPUs (Intel Xeon).", "a film's single points in VASP, in r²SCAN+rVV10, r²SCAN, PBEsol and the LDA, with Bader's charges by critic2 (24 atoms): 340 s on 8 vCPUs (Intel Xeon).", "a film's one-shot HSE06 single point in VASP, after one in r²SCAN+rVV10 (24 atoms): 244 s on 16 vCPUs (AMD EPYC).", "a film's HSE06 single point in VASP, after one in r²SCAN+rVV10 (24 atoms): 1,218 s on 16 vCPUs (AMD EPYC).", "a crystal's single points in VASP, in r²SCAN+rVV10, r²SCAN, PBEsol and the LDA, with Bader's charges by critic2 (12 atoms): 233 s on 8 vCPUs (AMD EPYC).", "a crystal's one-shot HSE06 single point in VASP, after one in r²SCAN+rVV10, 2 runs (12 atoms): 210 to 269 s each on 8 vCPUs (AMD EPYC).", "a crystal's HSE06 single point in VASP, after one in r²SCAN+rVV10, 2 runs (12 atoms): 929 to 1,204 s each on 32 vCPUs (AMD EPYC).", "a crystal's single points in VASP, in r²SCAN+rVV10, r²SCAN, PBEsol and the LDA, with Bader's charges by critic2 (12 atoms): 322 s on 16 vCPUs (AMD EPYC)."]}